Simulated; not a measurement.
{"material": "amorphous SiO₂/largely crystalline HfO₂ with an oxide layer of 75% Pb and 25% Th", "family": "dipole layers between amorphous silica and largely crystalline hafnia", "design": {"dopant": "Pb", "codopant": "Th", "share": 25}, "added_cations_1e14_per_cm2": {"Pb": 5.44, "Th": 1.81}, "method": "Learned potentials made this structure. NEP89 quenched the two films, and PET-MAD relaxed them, and then, with every mass set to 25 u, melted the middle of the stack at 5000 K, held it at 3200 K for 4.5 ps, cooled it to 1400 K in 9 ps and then to 100 K, and relaxed it. r²SCAN at 500 eV (PAW, Γ point, dipole correction) then relaxed it for up to 12 steps, towards 0.12 eV/Å. Atoms tagged 0 stayed where the potentials put them, and those tagged 2 moved as one body. The undoped stacks' and crystalline oxides' values were calculated beforehand in the DFT code, with the same PAW files. A threshold shift is the vacuum step of a blank, which is the same stack with a layer of HfO₂, less this stack's.", "check_against_measurements": "This method missed its check: for six elements, differences between mean shifts were 0.32 V off, where 0.25 was allowed and predicting no change gives 0.44. That supports a large change's direction, and not its size. The other quantities are unchecked. No measured shift was compared for Pb. No measured shift was compared for Th.", "limits": "There is no silicon channel, gate metal or fixed charge, and the layer was put at the interface by hand. The potentials have no explicit long-range electrostatics. PET-MAD's energies favour large dipoles more than r²SCAN's do, so it probably exaggerates differences between layers. The slab's free faces can set its gap. The melt's height is fixed by an assumed volume for each oxide, which the added thickness mostly repeats.", "note": "This is one small glass. Its step scatters from glass to glass by 0.6 to 1.2 V, depending on the layer, so only the mean of many is a prediction. A state's shares are as the DFT code divides it among the atoms, and another division would give other shares.", "zero_of_the_shifts": "The blank only adds HfO₂ to HfO₂, which should shift nothing, yet its vacuum step lies 0.26 ± 0.05 V from that of the stack with no layer, for an unknown cause. So the zero of these shifts is unsure by about that much, and those from the blank were mostly more negative than the measured ones.", "threshold_shift_of_all_cells_V": {"mean": -0.705, "standard_error": 0.078, "cells": 128, "mean_from_the_stack_with_no_layer": -0.44}, "r2SCAN": {"vacuum_step_hafnia_less_silica_eV": -0.444, "slab_gap_eV": 3.544, "highest_filled_state_shares": {"O": 0.76, "Si": 0.0, "Hf": 0.05, "Pb": 0.2, "Th": 0.0}, "lowest_empty_state_shares": {"O": 0.42, "Si": 0.02, "Hf": 0.03, "Pb": 0.48, "Th": 0.05}, "threshold_shift_V": -1.233, "largest_force_left_eV_per_angstrom": 0.402, "dopants": {"Pb": {"effective_coordination_number": 3.59, "oxygen_bond_angstrom": 2.379, "share_of_its_oxygens_on_Si": 0.35, "share_of_its_oxygens_on_Hf": 0.7}, "Th": {"effective_coordination_number": 5.8, "oxygen_bond_angstrom": 2.355, "share_of_its_oxygens_on_Si": 0.42, "share_of_its_oxygens_on_Hf": 0.58}}, "Si_O_Si_bridges": 44, "oxygens_on_one_Si": 8, "O_O_bonds": 0}, "structure_from_the_learned_potentials": {"cell_angstrom": [10.5, 10.5, 30.0], "elements": "O O O O Si O O Si Si Si O O Si O O O O Si Si O O O O O Si Si O Si O O O O O Si Si Si O Si Si Si Si O O O O O O Si O O O O O O O O O O Si Si Si O O Si O O Si O O O Si O O O Hf O O Hf O O O Hf O O Hf O Hf Hf O O O O Hf Hf Hf O O O Hf Hf O O O O O O O Hf Hf Hf Hf O O Hf Hf O O O O Hf O O Hf Hf O Hf O Hf O O O Hf O O O O O O Hf O O O O O Pb Th Pb Pb O O O O O Pb O Pb O O Th O Pb O", "tags": "010010111110011101101110100110101000000001110010011010100001000001101110212112121222212221121112211222222211111112221111121121121212121222221211111111111111111111", "positions_angstrom": [[6.782, 2.084, 7.66], [10.026, 7.889, 10.65], [2.41, 1.189, 8.457], [6.141, 0.869, 5.42], [0.496, 6.916, 11.554], [6.708, 7.78, 6.688], [5.835, 10.171, 12.229], [10.393, 2.157, 11.12], [9.891, 4.901, 9.885], [4.856, 8.815, 12.42], [2.02, 4.306, 14.558], [4.824, 8.987, 5.541], [7.979, 6.825, 7.106], [4.654, 3.768, 14.475], [4.867, 5.684, 10.37], [0.081, 7.024, 13.096], [10.348, 5.186, 8.342], [2.852, 2.0, 9.845], [8.565, 7.394, 10.018], [9.706, 1.882, 8.062], [1.441, 2.192, 10.623], [5.552, 7.332, 12.378], [8.552, 5.773, 10.266], [5.014, 4.557, 7.857], [5.357, 1.086, 11.444], [10.426, 5.354, 6.726], [1.465, 5.712, 6.274], [3.492, 4.911, 14.291], [2.025, 9.326, 9.549], [2.702, 5.34, 8.552], [9.632, 3.391, 10.382], [10.083, 3.88, 6.17], [10.282, 1.938, 12.686], [9.359, 0.531, 8.896], [7.016, 2.098, 6.047], [4.957, 0.007, 6.148], [5.346, 5.989, 5.598], [6.513, 0.741, 8.517], [1.21, 9.049, 8.18], [5.143, 7.518, 6.208], [9.977, 2.309, 6.516], [7.53, 8.342, 10.767], [1.629, 9.916, 12.24], [2.253, 9.221, 20.263], [9.336, 6.486, 6.231], [7.905, 10.429, 8.535], [3.799, 1.167, 10.936], [2.366, 6.455, 7.425], [0.948, 1.643, 6.181], [3.98, 8.975, 11.076], [6.223, 1.138, 10.068], [7.331, 5.355, 7.296], [2.006, 7.511, 11.53], [8.602, 1.874, 5.707], [3.979, 8.94, 13.747], [1.222, 7.476, 7.97], [6.362, 3.542, 5.647], [3.753, 7.246, 7.071], [2.174, 0.802, 6.861], [5.082, 5.809, 12.003], [5.979, 4.816, 6.576], [10.334, 9.829, 8.455], [5.356, 10.391, 7.746], [4.13, 4.898, 9.173], [1.809, 9.721, 6.833], [3.659, 5.406, 12.696], [6.023, 3.458, 13.614], [3.577, 0.885, 6.04], [9.539, 0.836, 10.483], [6.2, 4.787, 12.626], [2.368, 9.075, 11.088], [8.545, 7.534, 8.426], [7.617, 5.481, 22.754], [7.702, 6.699, 18.818], [2.365, 6.6, 23.05], [2.258, 6.794, 20.943], [7.464, 9.497, 19.072], [9.367, 1.348, 23.052], [9.352, 6.75, 20.848], [7.615, 8.007, 22.561], [5.768, 4.078, 20.202], [4.115, 4.016, 24.15], [4.107, 2.759, 22.567], [5.866, 7.972, 24.513], [2.365, 1.351, 23.052], [9.347, 4.091, 20.608], [5.867, 6.598, 23.045], [4.115, 9.265, 24.148], [2.368, 5.166, 24.58], [9.297, 1.579, 20.93], [0.661, 6.653, 15.714], [0.612, 8.006, 22.564], [3.99, 8.014, 20.428], [0.974, 4.61, 16.315], [9.274, 0.247, 19.302], [5.869, 5.164, 24.574], [0.614, 2.757, 22.569], [0.082, 9.226, 18.493], [10.119, 9.304, 16.566], [5.866, 1.349, 23.05], [9.366, 2.721, 24.522], [2.363, 7.973, 24.52], [5.866, 10.413, 24.577], [2.367, 10.415, 24.578], [4.115, 0.234, 22.758], [7.615, 2.756, 22.566], [1.064, 9.605, 15.244], [7.598, 2.996, 20.397], [5.895, 0.534, 18.866], [0.632, 2.859, 20.378], [0.567, 8.139, 20.383], [2.635, 4.824, 17.331], [4.754, 9.481, 19.326], [0.615, 9.262, 24.149], [7.616, 9.261, 24.147], [9.366, 10.411, 24.578], [0.533, 4.147, 18.696], [7.716, 1.6, 18.881], [0.413, 1.442, 19.0], [9.346, 5.4, 19.017], [9.212, 0.467, 16.992], [7.616, 0.232, 22.76], [2.222, 5.55, 19.113], [4.144, 2.81, 20.492], [9.365, 7.97, 24.516], [7.715, 7.971, 20.41], [2.516, 4.05, 20.382], [7.617, 4.015, 24.147], [5.924, 1.547, 20.897], [9.365, 5.164, 24.576], [5.751, 2.224, 12.528], [0.616, 4.013, 24.153], [2.384, 1.599, 20.883], [5.865, 2.724, 24.518], [9.404, 9.315, 20.743], [0.616, 0.23, 22.759], [0.618, 5.479, 22.76], [2.364, 2.723, 24.523], [9.368, 6.598, 23.047], [4.107, 8.009, 22.564], [8.557, 8.317, 15.878], [4.115, 5.483, 22.759], [0.559, 6.698, 18.9], [0.041, 2.833, 15.916], [5.805, 5.33, 18.271], [8.534, 2.701, 16.588], [1.581, 1.192, 13.776], [2.423, 0.293, 18.66], [4.338, 1.857, 18.767], [9.402, 5.017, 16.806], [3.956, 6.641, 18.982], [0.556, 5.459, 10.875], [6.128, 0.257, 16.936], [8.985, 6.306, 14.888], [5.879, 7.231, 20.925], [8.463, 9.723, 12.128], [3.688, 3.376, 9.695], [3.612, 6.329, 15.06], [2.073, 7.772, 14.27], [7.881, 3.984, 18.527], [6.447, 8.629, 16.848], [7.218, 3.193, 14.671]]}, "structure_after_r2SCAN": {"cell_angstrom": [10.5, 10.5, 30.0], "elements": "O O O O Si O O Si Si Si O O Si O O O O Si Si O O O O O Si Si O Si O O O O O Si Si Si O Si Si Si Si O O O O O O Si O O O O O O O O O O Si Si Si O O Si O O Si O O O Si O O O Hf O O Hf O O O Hf O O Hf O Hf Hf O O O O Hf Hf Hf O O O Hf Hf O O O O O O O Hf Hf Hf Hf O O Hf Hf O O O O Hf O O Hf Hf O Hf O Hf O O O Hf O O O O O O Hf O O O O O Pb Th Pb Pb O O O O O Pb O Pb O O Th O Pb O", "tags": "010010111110011101101110100110101000000001110010011010100001000001101110212112121222212221121112211222222211111112221111121121121212121222221211111111111111111111", "positions_angstrom": [[6.782, 2.084, 7.66], [10.337, 7.758, 10.278], [2.41, 1.189, 8.457], [6.141, 0.869, 5.42], [0.66, 6.824, 11.319], [6.708, 7.78, 6.688], [5.809, 10.234, 12.21], [10.387, 2.198, 11.061], [9.876, 4.869, 9.87], [4.968, 8.838, 12.385], [1.916, 4.237, 14.17], [4.824, 8.987, 5.541], [7.979, 6.825, 7.106], [4.58, 3.846, 14.37], [4.933, 5.746, 10.272], [0.06, 7.209, 12.764], [10.348, 5.186, 8.342], [2.845, 2.01, 9.838], [8.734, 7.436, 10.008], [9.706, 1.882, 8.062], [1.428, 2.275, 10.572], [5.663, 7.35, 12.287], [8.617, 5.819, 10.302], [5.014, 4.557, 7.857], [5.307, 1.076, 11.393], [10.426, 5.354, 6.726], [1.465, 5.712, 6.274], [3.39, 4.933, 14.075], [2.119, 9.322, 9.485], [2.702, 5.34, 8.552], [9.539, 3.368, 10.313], [10.083, 3.88, 6.17], [10.267, 2.067, 12.634], [9.359, 0.531, 8.896], [7.016, 2.098, 6.047], [4.957, 0.007, 6.148], [5.346, 5.989, 5.598], [6.513, 0.741, 8.517], [1.21, 9.049, 8.18], [5.143, 7.518, 6.208], [9.977, 2.309, 6.516], [7.98, 8.427, 10.98], [1.593, 9.623, 12.198], [1.743, 9.116, 19.712], [9.336, 6.486, 6.231], [7.905, 10.429, 8.535], [3.744, 1.108, 10.88], [2.366, 6.455, 7.425], [0.948, 1.643, 6.181], [4.033, 8.948, 11.082], [6.171, 1.172, 10.027], [7.331, 5.355, 7.296], [2.19, 7.325, 11.314], [8.602, 1.874, 5.707], [4.191, 8.861, 13.806], [1.222, 7.476, 7.97], [6.362, 3.542, 5.647], [3.753, 7.246, 7.071], [2.174, 0.802, 6.861], [5.14, 5.853, 11.896], [5.979, 4.816, 6.576], [10.334, 9.829, 8.455], [5.356, 10.391, 7.746], [4.13, 4.898, 9.173], [1.809, 9.721, 6.833], [3.703, 5.424, 12.524], [5.917, 3.479, 13.474], [3.577, 0.885, 6.04], [9.631, 0.83, 10.467], [6.223, 4.815, 12.541], [2.433, 8.949, 10.998], [8.545, 7.534, 8.426], [7.12, 5.352, 22.163], [7.29, 6.65, 18.21], [1.868, 6.471, 22.46], [1.795, 6.695, 20.383], [6.93, 9.474, 18.649], [8.87, 1.22, 22.461], [8.874, 6.634, 20.265], [7.118, 7.878, 21.971], [5.274, 3.963, 19.578], [3.618, 3.888, 23.56], [3.61, 2.631, 21.977], [5.369, 7.844, 23.923], [1.868, 1.223, 22.461], [8.882, 3.977, 20.042], [5.37, 6.47, 22.455], [3.618, 9.137, 23.558], [1.871, 5.037, 23.99], [8.781, 1.454, 20.353], [0.454, 6.644, 15.278], [0.115, 7.878, 21.974], [3.512, 7.95, 19.854], [0.712, 4.655, 15.904], [8.724, 0.104, 18.78], [5.372, 5.036, 23.984], [0.117, 2.629, 21.979], [-0.473, 9.096, 17.996], [9.637, 9.114, 16.062], [5.37, 1.22, 22.46], [8.869, 2.593, 23.932], [1.866, 7.845, 23.929], [5.369, 10.284, 23.986], [1.87, 10.286, 23.988], [3.618, 0.106, 22.168], [7.118, 2.628, 21.976], [0.742, 9.564, 15.046], [7.101, 2.885, 19.81], [5.412, 0.37, 18.172], [0.126, 2.752, 19.789], [0.074, 8.039, 19.828], [2.351, 4.662, 16.931], [4.191, 9.425, 18.733], [0.118, 9.133, 23.559], [7.119, 9.133, 23.557], [8.87, 10.283, 23.988], [0.11, 4.085, 18.141], [7.213, 1.52, 18.248], [-0.25, 1.449, 18.314], [8.9, 5.355, 18.484], [8.705, 0.273, 16.382], [7.12, 0.103, 22.17], [1.798, 5.451, 18.677], [3.698, 2.666, 19.885], [8.868, 7.842, 23.926], [7.216, 7.874, 19.828], [2.045, 3.911, 19.883], [7.12, 3.886, 23.556], [5.432, 1.435, 20.298], [8.868, 5.036, 23.986], [5.576, 2.295, 12.41], [0.12, 3.885, 23.563], [1.859, 1.45, 20.229], [5.368, 2.596, 23.928], [8.917, 9.201, 20.234], [0.12, 0.102, 22.168], [0.121, 5.35, 22.17], [1.868, 2.595, 23.933], [8.871, 6.469, 22.457], [3.61, 7.88, 21.974], [8.214, 8.173, 15.027], [3.618, 5.354, 22.169], [0.142, 6.597, 18.331], [0.019, 2.778, 15.457], [5.333, 5.302, 17.672], [8.414, 2.602, 16.281], [1.469, 1.812, 14.008], [1.924, 0.226, 18.141], [3.87, 1.74, 18.144], [9.112, 4.949, 16.257], [3.474, 6.591, 18.407], [0.604, 5.291, 10.867], [5.545, 0.013, 16.264], [8.767, 6.142, 14.23], [5.389, 7.116, 20.317], [9.382, 9.554, 12.3], [3.702, 3.386, 9.713], [3.376, 6.326, 14.886], [1.962, 7.936, 14.111], [7.462, 3.931, 17.972], [5.76, 8.493, 15.653], [7.12, 3.144, 14.479]]}, "run_times": ["melt and quench of 2 cells with the learned potential PET-MAD, 64 runs (162 atoms): 2,107 to 6,017 s each on 4 vCPUs (AMD EPYC, Intel Xeon).", "r²SCAN relaxation, 128 runs (162 atoms): 150 to 1,161 s each on 16 vCPUs (AMD EPYC, Intel Xeon).", "HSE06 single point, 4 runs (162 atoms): 513 to 1,019 s each on 16 vCPUs (AMD EPYC, Intel Xeon)."]}